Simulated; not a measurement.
{"reaction": "[AlH2(NH2)]2 → 2 AlH2(NH2)", "what": "Splitting the dimer of amidodihydridoaluminium, in the gas", "ligands": {"NH2": "amido"}, "about": "Each species is calculated as one uncharged molecule in vacuum, in its lowest form found, whatever its form in a real solid, liquid or vapour. Molecules are chosen to fill series, and some have never been made.", "series": ["Splitting the dimer of MH2(NH2), in the gas", "Splitting the dimer of Al(NH2)Z2, in the gas", "Splitting the dimer of AlH2Z, in the gas"], "method": {"program": "The DFT code, in Gaussian basis sets, with all electrons and scalar relativity (X2C).", "structures": "Shapes, conformers and spins were searched with the learned potential OrbMol-v2. The lowest few of each spin were then relaxed in PBE0-D3(BJ), which also gave the harmonic vibrations. That used x2c-TZVPPall on C and H, and the energies' basis on other atoms.", "energies": "Single points on those structures, each with a search for lower electronic states, in x2c-TZVPPall (quadruple zeta from K on) with added diffuse functions, and with no counterpoise correction. Open shells are unrestricted, and so is a singlet where that lowers it. Each species has the spin that is lowest in ωB97M-V, which is the main method. ωB97M(2) is a double hybrid.", "CCSD(T)": "On restricted Hartree–Fock orbitals, in x2c-TZVPPall, plus MP2's change on going to x2c-QZVPPall with added diffuse functions. Hf to Hg instead have cc-pwCVTZ-PP and cc-pwCVQZ-PP, with core potentials. The valence is correlated, with any shells just under it, and the rest is frozen. It isn't extrapolated to a complete basis.", "thermal_terms": "An ideal gas at 1 bar, of rigid rotors with PBE0-D3(BJ)'s unscaled harmonic vibrations. The entropy of modes under about 100 cm⁻¹ is damped by Grimme's formula. Only one conformer counts, so entropies and free energies of floppy molecules are rough. All the methods share these terms, and the spin–orbit shift.", "charges_and_bond_orders": "Intrinsic charges and spin populations come from the DFT code's own form of intrinsic atomic orbitals, and bond orders are Wiberg–Mayer indices in similar orbitals.", "spin_orbit_coupling": "Only degenerate radicals' first-order lowering is counted, from their PBE0 orbitals, or for a free atom from the DFT code's built-in PBE atom."}, "check_against_measurements": "This reaction counts as unchecked, as the check had too few cases like it. On 20 measured enthalpies of splitting dimers (halides of Li, Na, K, Al, Ga, In, Sn and Fe, and Al2Me6), ωB97M-V is off by a mean of 5 kJ/mol (3.1%), and passes the marks that were set beforehand.", "check_of_the_search": "Of 139 random reactions that were searched again, with 2.5 times the effort and other random starts, 0 of 263 species and 2 of 32 saddles came out over 4 kJ/mol lower. The largest fall in a barrier was 41 kJ/mol (13%). The reaction enthalpies moved by a mean of 0.1 kJ/mol (0.04%). That leaves out 1 whose repeat hadn't ended.", "products_less_reactants": {"enthalpy_at_298_K_kJ_per_mol": {"ωB97M-V": 232.9, "PBE0-D3(BJ)": 242.5, "r²SCAN-D4": 241.4, "ωB97M(2)": 233.6, "CCSD(T)": 235.9}, "agreement": "The 5 values agree on its sign. They span 10 kJ/mol, or 4% of ωB97M-V's.", "its_parts_kJ_per_mol": {"ωB97M-V electronic energy": 244.0, "spin–orbit shift": 0.0, "PBE0-D3(BJ) zero-point energy": -16.6, "heating to 298 K": 5.5}, "PBE0-D3(BJ)_entropy_at_298_K_J_per_mol_K": 186, "ωB97M-V_Gibbs_energy_at_1_bar_kJ_per_mol": {"298 K": 177, "500 K": 139, "700 K": 102}, "D3(BJ)_dispersion's_part_of_PBE0's_value_kJ_per_mol": 11.4}, "ceilings_on_the_rate": {"method": "A rough ceiling, as no path was searched: the equilibrium constant, times the rate at which the two products would rejoin if every collision of hard spheres 5 Å across did so, and at most kT/h. A barrier to rejoining, a change of spin or the need to line up makes the real rate lower, perhaps by powers of ten. It's the forward rate alone, in the high-pressure limit, so a small molecule at a reactor's pressure can be far slower, and a surface far faster. The rates aren't checked against measurements, and an error of 10 kJ/mol changes one 8-fold at 300 °C. The methods share their entropies, whose error can be tenfold too, and isn't in the spread.", "200 °C": {"log10_of_the_rate_per_s": {"ωB97M-V": -6.3, "PBE0-D3(BJ)": -7.4, "r²SCAN-D4": -7.3, "ωB97M(2)": -6.4, "CCSD(T)": -6.7}, "spread_across_methods_in_powers_of_ten": 1.1, "in_ωB97M-V": {"set_by": "the products' parting", "ΔH_kJ_per_mol": 233, "log10_of_the_prefactor_of_exp(−ΔH/RT)_per_s": 19.4}}, "300 °C": {"log10_of_the_rate_per_s": {"ωB97M-V": -1.9, "PBE0-D3(BJ)": -2.7, "r²SCAN-D4": -2.6, "ωB97M(2)": -1.9, "CCSD(T)": -2.2}, "spread_across_methods_in_powers_of_ten": 0.9, "in_ωB97M-V": {"set_by": "the products' parting", "ΔH_kJ_per_mol": 232, "log10_of_the_prefactor_of_exp(−ΔH/RT)_per_s": 19.3}}, "400 °C": {"log10_of_the_rate_per_s": {"ωB97M-V": 1.2, "PBE0-D3(BJ)": 0.5, "r²SCAN-D4": 0.6, "ωB97M(2)": 1.2, "CCSD(T)": 1.0}, "spread_across_methods_in_powers_of_ten": 0.7, "in_ωB97M-V": {"set_by": "the products' parting", "ΔH_kJ_per_mol": 231, "log10_of_the_prefactor_of_exp(−ΔH/RT)_per_s": 19.2}}}, "species": [{"species": "[AlH2(NH2)]2", "name": "amidodihydridoaluminium dimer", "formula": "H8Al2N2", "spin": "singlet", "starts_relaxed": {"by the learned potential": 64, "by DFT, until clearly higher": 1}, "in_PBE0-D3(BJ)": {"bonds_to_the_centre": [{"ligand": "H", "count": 4, "distances_Å": {"Al–H": 1.59}, "bond_order": 0.9, "relaxed_force_constant_N_per_m": 204, "ligand's_intrinsic_charge_e": -0.25}, {"ligand": "NH2", "count": 2, "binds": "bridging", "distances_Å": {"Al–N": [1.956, 1.956]}, "sum_of_those_bonds'_orders": 1.06, "ligand's_intrinsic_charge_e": -0.32}], "angles_degrees": {"H–Al–H": [123], "H–Al–N": [110], "N–Al–N": [88]}, "distance_between_the_centres_Å": 2.816, "bond_order_between_the_centres": 0.05, "centre's_charge_e": {"intrinsic": 0.82, "Bader": 2.34}, "dipole_moment_D": 0.0, "highest_filled_level_eV": -7.96, "orbital_gap_eV": 7.35, "zero_point_energy_kJ_per_mol": 220.3, "entropy_at_298_K_J_per_mol_K": 317, "strongest_harmonic_infrared_bands_[cm⁻¹,km/mol]": [[727, 319], [739, 183], [754, 591], [840, 550], [1891, 883]], "atoms_Å": "Al 0.000 0.000 0.000; H 0.089 0.400 -1.537; H 0.770 0.780 1.152; N -1.868 -0.274 0.512; H -2.146 0.205 1.360; H -2.540 -0.016 -0.200; Al -1.603 -2.201 0.718; H -1.693 -2.601 2.254; H -2.374 -2.982 -0.434; N 0.264 -1.927 0.206; H 0.937 -2.185 0.918; H 0.542 -2.406 -0.642"}}, {"species": "AlH2(NH2)", "name": "amidodihydridoaluminium", "formula": "H4AlN", "spin": "singlet", "starts_relaxed": {"by the learned potential": 24, "by DFT, until clearly higher": 3}, "in_PBE0-D3(BJ)": {"bonds_to_the_centre": [{"ligand": "H", "count": 2, "distances_Å": {"Al–H": 1.582}, "bond_order": 0.92, "relaxed_force_constant_N_per_m": 214, "ligand's_intrinsic_charge_e": -0.24}, {"ligand": "NH2", "count": 1, "distances_Å": {"Al–N": 1.766}, "bond_order": 1.02, "relaxed_force_constant_N_per_m": 396, "ligand's_intrinsic_charge_e": -0.39}], "angles_degrees": {"H–Al–H": [124], "H–Al–N": [118]}, "centre's_charge_e": {"intrinsic": 0.87, "Bader": 2.29}, "dipole_moment_D": 1.14, "highest_filled_level_eV": -7.62, "orbital_gap_eV": 6.84, "zero_point_energy_kJ_per_mol": 101.8, "entropy_at_298_K_J_per_mol_K": 252, "strongest_harmonic_infrared_bands_[cm⁻¹,km/mol]": [[441, 203], [605, 149], [734, 121], [830, 194], [1934, 347]], "atoms_Å": "Al 0.000 0.000 0.000; H -0.380 0.913 -1.234; H 1.346 -0.821 0.121; N -1.155 -0.109 1.331; H -2.043 0.364 1.366; H -1.025 -0.657 2.165"}}], "notes_on_the_results": {"remarks": ["The dimer is bridged by 2 NH2."]}, "run_times": ["search over shapes, conformers and spins, with the learned potential OrbMol-v2, 2 runs (6 to 12 atoms): 30 to 114 s each on 4 vCPUs (AMD EPYC).", "PBE0-D3(BJ) relaxations and vibrations, in the DFT code, 2 runs (6 to 12 atoms): 60 to 144 s each on 4 vCPUs (AMD EPYC).", "single points in four functionals, with PBE0's charges and bond orders, in the DFT code, 2 runs (6 to 12 atoms): 25 to 67 s each on 4 vCPUs (AMD EPYC).", "CCSD(T) in a triple-zeta basis, and MP2 in a quadruple-zeta one, in the DFT code (12 atoms): 24 s on 16 vCPUs (AMD EPYC).", "CCSD(T) in a triple-zeta basis, and MP2 in a quadruple-zeta one, in the DFT code (6 atoms): 10 s on 4 vCPUs (AMD EPYC)."]}